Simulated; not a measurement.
{"formula": "Mg2AgAl", "space_group": "Cmcm", "property": "orbital make-up of the electronic states", "method": {"name": "r²SCAN, with Löwdin's projections of the states", "program": "our DFT code", "known_error": "In our tests on 61 crystals, our DFT code and VASP agreed within 0.05 eV on a centre and 1 point on a share nine times in ten, but another choice of orbitals often changes a share by 10 to 60% of itself, and typically moves a centre by 0.1 eV, or by 0.3 for an early metal's d and 0.7 for a metal's p."}, "notes": ["Our DFT code projects the states on free atoms' orbitals, made orthogonal by Löwdin's method, and our own script averages over energy, so counts and shares are approximate.", "A shell's centre is the mean energy of the middle 80% of its filled states, over all its element's atoms, and its marks are the means around their 10% and 90% points. Its count includes its share of the bonds, so a formally empty shell has one too.", "Energies are from the Fermi level, and states are counted down to −12 eV, or −17 for Al 3p. A shell may have gaps between its marks, so its centre is a mean and needn't be a level. Weight in a distant band can pull a mark far out, and the centre too.", "Densities of states are of both spins, and are converged to about 5%, except beside narrow peaks and in dips. Those at the Fermi level are averaged over about 0.1 eV, so beside a steep edge they take in its tail."], "caution": "Some of these results are doubtful; see the notes after them.", "values": {"filled_shells": {"Ag 4d": {"electrons_per_atom": 9.8, "centre_eV": -5.89, "lower_mark_eV": -6.3, "upper_mark_eV": -5.2}, "Al 3p": {"electrons_per_atom": 3.1, "centre_eV": -3.41, "lower_mark_eV": -6.8, "upper_mark_eV": -0.7}}, "states_at_the_fermi_level_per_eV_per_atom": 0.27, "mean_states_per_eV_per_atom_in_ranges_from_the_fermi_level": {"−1.5 to 0 eV": 0.3, "−0.3 to 0 eV": 0.29, "0 to 0.3 eV": 0.27, "0 to 1.5 eV": 0.31}, "shares_at_the_fermi_level_percent": {"Al 3p": 34, "Ag 4d": 3, "the rest": 62}, "states_at_the_fermi_level_per_eV_per_atom_of_its_element": {"Ag 4d": 0.036, "Al 3p": 0.38}}, "structure": {"cell": {"a": 8.425, "b": 6.904, "c": 5.199}, "sites": [["Mg", "8g", 0.1872, 0.3416, 0.25], ["Ag", "4c", 0, 0.6692, 0.25], ["Al", "4a", 0, 0, 0]], "relaxed_in": "r²SCAN", "starting_structure": "a calculated one from the Alexandria database"}, "ground_state": {"method": "r²SCAN", "program": "our DFT code", "energy_above_hull_meV_per_atom": 16, "magnetic_order": "none"}, "notes_on_the_results": {"notes": ["Within 1.5 eV of the Fermi level the density of states, per eV and atom and averaged over about 0.1 eV, is highest (0.38) at +0.40 eV. Within 1.5 eV of the Fermi level it is lowest (0.26) at +0.05 eV.", "The rest of the states lies in shells that aren't named, such as most elements' outer s, or in no orbital, as between the atoms. At the Fermi level it is so large that the named shells are a poor description. Most metals' empty p shells aren't projected on, so their neighbours' counts and shares take in part of that weight."]}, "run_times": {"this_property": ["Our DFT code, r²SCAN single point with density of states (8 atoms, 7×7×7 k-mesh, 1,872-point k-mesh for the density of states): 17 s on 16 vCPUs (AMD EPYC)."]}}